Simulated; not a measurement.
{"formula": "Ba(PF6)2", "space_group": "P-4m2", "property": "Seebeck coefficient against doping and temperature", "of": {"carriers": "holes"}, "method": {"name": "Boltzmann equation at a constant relaxation time, on r²SCAN's bands with spin–orbit coupling and without rVV10", "program": "The DFT code and BoltzTraP2 26.3.1", "known_error": "In our only tests with gaps over 1 eV in r²SCAN, on three oxides and TiCoSb, whose gaps reach 2.2 eV, it fell short of all 14 measured coefficients, typically by a third."}, "notes": ["BoltzTraP2 interpolated the bands from 50 k-points that symmetry leaves distinct, and misses further points near the edges by about 1 meV.", "Each mass is that of one parabolic band with as many holes and the same conductivity or Seebeck coefficient.", "The values without an axis are for grains of all orientations side by side.", "While one sign of carrier conducts, the coefficient depends on how the relaxation time changes with energy, and not on its length. The second set of values has scattering in proportion to the density of states, which in doped crystals missed measurements by more, nearly always falling short, and sometimes had the wrong sign.", "Doping only moves the Fermi level in the static crystal's bands, which is crude at 10²¹ per cm³. Phonon drag and polarons are left out, and whether the crystal can be so doped or so heated isn't calculated.", "The remaining notes are on the crystal's structure and ground state.", "The gap of a halide in r²SCAN+rVV10 is typically 25 to 35% too narrow, by our tests."], "caution": "Some of these results are doubtful; see the notes after them.", "values": {"net_doping_per_cm3": [1e+18, 1e+19, 1e+20, 1e+21], "seebeck_coefficient_microvolt_per_K": {"300 K": [817, 618, 420, 220], "600 K": [855, 657, 458, 258], "900 K": [879, 681, 482, 283]}, "seebeck_coefficient_with_scattering_by_density_of_states_microvolt_per_K": {"300 K": [788, 589, 391, 194], "600 K": [838, 640, 441, 242], "900 K": [866, 668, 469, 270]}, "seebeck_coefficient_by_axis_microvolt_per_K": {"a": {"300 K": [821, 622, 424, 225], "600 K": [866, 667, 469, 270], "900 K": [891, 692, 494, 294]}, "c": {"300 K": [812, 614, 415, 214], "600 K": [842, 643, 445, 244], "900 K": [862, 664, 465, 265]}}, "conductivity_over_relaxation_time_1e18_per_ohm_m_s": {"300 K": [0.002, 0.02, 0.2, 1.9], "600 K": [0.0011, 0.011, 0.11, 1.0], "900 K": [0.00071, 0.0071, 0.07, 0.68]}, "conductivity_over_relaxation_time_by_axis_1e18_per_ohm_m_s": {"a": {"300 K": [0.0016, 0.016, 0.16, 1.5], "600 K": [0.00093, 0.0093, 0.093, 0.89], "900 K": [0.00063, 0.0063, 0.063, 0.61]}, "c": {"300 K": [0.0028, 0.028, 0.27, 2.6], "600 K": [0.0014, 0.014, 0.14, 1.3], "900 K": [0.00086, 0.0086, 0.085, 0.81]}}, "fermi_level_below_the_valence_band_top_eV": {"300 K": [-0.2, -0.14, -0.08, -0.01], "600 K": [-0.44, -0.32, -0.21, -0.08], "900 K": [-0.71, -0.53, -0.35, -0.17]}, "conductivity_mass_in_electron_masses": {"300 K": [14, 14, 14, 15], "600 K": [26, 26, 26, 27], "900 K": [40, 40, 40, 42]}, "seebeck_mass_in_electron_masses": {"300 K": [12, 12, 12, 11], "600 K": [8.2, 8.2, 8.2, 7.8], "900 K": [6.6, 6.6, 6.6, 6.4]}, "highest_power_factor_over_relaxation_time_1e10_W_per_m_K2_s": {"300 K": 8.9, "600 K": 6.9, "900 K": 5.4}, "doping_at_that_power_factor_per_cm3": {"300 K": 1e+21, "600 K": 1e+21, "900 K": 1e+21}, "seebeck_coefficient_at_that_power_factor_microvolt_per_K": {"300 K": 220, "600 K": 258, "900 K": 283}, "gap_of_these_bands_eV": 8.66}, "structure": {"cell": {"a": 5.858, "c": 6.434}, "sites": [["Ba", "1a", 0, 0, 0], ["P", "2g", 0, 0.5, 0.2886], ["F", "2g", 0, 0.5, 0.0287], ["F", "2g", 0, 0.5, 0.5317], ["F", "8l", 0.1943, 0.3035, 0.278]], "relaxed_in": "r²SCAN+rVV10", "starting_structure": "a calculated one, made by putting other elements into a structure from the Materials Project or the Crystallography Open Database and relaxing it with the learned potential PET-OMat"}, "ground_state": {"method": "r²SCAN+rVV10", "program": "dft", "energy_above_hull_meV_per_atom": 17, "magnetic_order": "none"}, "notes_on_the_results": {"notes": ["The holes are so heavy that they may hop rather than move in bands, which the calculation assumes.", "The bands have a gap of 8.66 eV, against a gap of 8.66 eV without spin–orbit coupling. Without spin–orbit coupling the ground state has a narrower gap, of 8.55 eV, but these bands' own was kept.", "Within 0.3 eV of their top, the valence bands have maxima at Γ (one valley), at Γ (one valley, 0.02 eV lower), at M (one valley, 0.05 eV lower), at A (one valley, 0.14 eV lower) and further off at other points. Valleys with a barrier of under 15 meV between them count as one.", "The highest power factor is sought among the dopings of 10¹⁷ to 10²¹ per cm³ that give the coefficient the carriers' own sign, and leave the Fermi level within 0.5 eV of the gap. At 300, 600 and 900 K it is still rising at one of those limits.", "The remaining notes are on the crystal's structure and ground state.", "The crystal's relaxation moved far from the starting structure.", "The crystal lies 17 meV per atom above another structure of this formula, one built by analogy with a form of BaSb₂F₁₂, in space group P1."]}, "run_times": {"this_property": ["r²SCAN single point, 2 runs (15 atoms): 9 s (48 k-points) and 15 s (192 k-points) on 4 vCPUs (AMD EPYC).", "r²SCAN single point with band energies, 2 runs (15 atoms, 48 k-points): 13 s (bands at 19 k-points) and 22 s (bands at 54 k-points) on 4 vCPUs (AMD EPYC).", "r²SCAN+SOC single point with band energies, 3 runs (15 atoms, 48 k-points): from 9 s (bands at 3 k-points) to 23 s (bands at 49 k-points) on 16 vCPUs (AMD EPYC), summing to 48 s.", "BoltzTraP2, band interpolation and Boltzmann transport (15 atoms, 28 bands, 50 irreducible k-points): 10 s on 4 vCPUs (AMD EPYC).", "BoltzTraP2, band interpolation and search for valleys (15 atoms, 28 bands, 50 irreducible k-points): 3 s on 4 vCPUs (AMD EPYC).", "Together these used 18 vCPU-minutes."]}}